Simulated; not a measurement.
{"formula": "PdS", "space_group": "P4_2/m", "property": "relaxed structure and ground state", "method": {"name": "vdW-DF-cx", "program": "VASP 6.6.1", "in_general": "The crystal is relaxed with density functional theory in VASP, a plane-wave PAW code, using vdW-DF-cx, a nonlocal van der Waals functional, with spin. DFT starts from a learned potential's guess (PET-MAD or PET-OMat) where that lies near the starting structure, and from the starting structure too where the guess goes far. A few collinear magnetic orders are tried wherever a moment survives, and the relaxation keeps the starting symmetry unless such an order lowers it. All this is at 0 K, for perfectly ordered crystals, without zero-point energy, spin–orbit coupling or a Hubbard U. VASP gives the energies, forces and stresses, and our own optimiser moves the atoms and the cell, with the stress corrected for the finite cutoff."}, "values": {"volume_Å3_per_atom": 17.06, "density_g_per_cm3": 6.74, "formation_energy_eV_per_atom": -0.414, "band_gap_eV": 0.0, "magnetic_order": "none"}, "structure": {"cell": {"a": 6.428, "c": 6.607}, "sites": [["Pd", "2c", 0, 0.5, 0], ["Pd", "2e", 0, 0, 0.25], ["Pd", "4j", 0.4707, 0.2585, 0], ["S", "8k", 0.1946, 0.3068, 0.2285]], "relaxed_in": "vdW-DF-cx", "starting_structure": "a measured one from the Crystallography Open Database", "before_relaxation": {"space_group": "P4_2/m", "cell": {"a": 6.429, "c": 6.611}, "sites": [["Pd", "2c", 0, 0.5, 0], ["Pd", "2e", 0, 0, 0.25], ["Pd", "4j", 0.4678, 0.2571, 0], ["S", "8k", 0.1936, 0.3075, 0.229]]}}, "measured": ["Measured at an unlisted temperature: a = 6.429 Å and c = 6.611 Å (Brese et al., Acta Crystallographica C, 1985; COD 9013399). The relaxed volume is 0.1% smaller. In the measured cell, the relaxed fractional coordinates put every atom within 0.03 Å of its measured place."], "notes_on_the_results": {"notes": ["Relaxed PdS: space group P4_2/m, 16 atoms in the primitive cell, 17.06 Å³ per atom, 6.74 g/cm³", "Neighbours: Pd1 has 8 S (4 at 2.32 and 4 at 3.31 Å) [PdS₄ square, angles 81 to 99°]. Pd2 has 4 S at 2.34 Å [PdS₄ square]. Pd3 has 4 S (2 at 2.33 and 2 at 2.35 Å) [PdS₄ square, angles 80 to 101°]. S has 5 Pd (4 at 2.32 to 2.35 and 1 at 3.31 Å). The shortest Pd–Pd distance is 3.13 Å.", "Formation energy: −0.414 eV per atom, from fcc Pd (space group Fm-3m) and orthorhombic S₈ (space group Fddd).", "Magnetism: no moments. No lower state came from starting with parallel spins.", "Band gap (vdW-DF-cx): none, or under 0.05 eV, as the valence and conduction bands touch or nearly do. They are at most 0.03 eV apart, and the search goes no further. The density of states at the Fermi level, averaged over about 0.1 eV, is under 0.02 per eV per atom."]}, "run_times": {"this_calculation": ["VASP, vdW-DF-cx single point, 4 runs (16 atoms): from 47 s (3×3×3 k-mesh, spin-polarised, light settings) to 1.8 min (180 k-points) on 32 vCPUs, summing to 4.8 min.", "The learned potential PET-OMat, finite-difference Hessian to precondition DFT's relaxation (16 atoms): 10 s on 4 vCPUs (Intel Xeon).", "VASP, vdW-DF-cx relaxation (16 atoms, 96 k-points, 3 steps): 8.3 min on 32 vCPUs (AMD EPYC).", "VASP, vdW-DF-cx single point with band energies (16 atoms, 180 k-points, bands at 312 k-points): 13 min on 32 vCPUs (Intel Xeon).", "Together these used 14 vCPU-hours."]}}